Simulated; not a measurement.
{"formula": "CeNdH2Br4", "space_group": "P-6m2", "property": "electric field gradients and quadrupole couplings", "method": {"name": "r²SCAN+rVV10", "program": "our DFT code", "known_error": "In our tests on 74 crystals, none a known magnet or with a U, 83 quadrupole couplings lay typically 10% from the measured ones, but small ones can be far off, and in four salts with nearly degenerate d orbitals Fe's Mössbauer splittings were mostly 1.6 to 3 times too large."}, "notes": ["The gradients are for atoms at rest. Vzz is the tensor's principal value of largest size. A coupling is the size of eQVzz/h, for the isotope's tabulated quadrupole moment Q (Stone, IAEA, INDC(NDS)-0833, 2021). A site's number counts its element's sites in the structure's order.", "Spin–orbit coupling is left out, which can move the gradients at and beside Ce. In our tests it moved some heavy elements' by next to nothing, and Bi's in Bi₂Se₃ by over half.", "The gradients are those of the magnetic state, whose order, uneven filling of the orbitals or slight distortion can give a site a gradient or an asymmetry that the structure's symmetry forbids. Where it makes a site's atoms differ, the largest is given. An NQR line leaves out the hyperfine field of that order, which would split it.", "Our tests had no ²H.", "Any hyperfine field from the 4f moments of Nd is left out.", "The remaining notes are on the crystal's structure and ground state.", "Nd is calculated as trivalent, with its 4f electrons held in the core, so their moment and levels are left out. Its PAW file is pslibrary's, regenerated with an added f projector that was set by agreement with VASP.", "r²SCAN leaves the 4f electron of trivalent Ce at the Fermi level, which can make an insulator a metal. A partly filled 4f shell has several states in r²SCAN, and a calculation can end in one that is up to 0.1 eV per atom above the lowest.", "r²SCAN+rVV10 can choose the wrong magnetic order, or give one to a crystal that really has none."], "caution": "The crystal's structure or ground state is in some doubt; see the notes after the results.", "structure": {"cell": {"a": 4.005, "c": 13.987}, "sites": [["Ce", "1a", 0, 0, 0], ["Nd", "1b", 0, 0, 0.5], ["H", "1c", "1/3", "2/3", 0], ["H", "1f", "2/3", "1/3", 0.5], ["Br", "2h", "1/3", "2/3", 0.3615], ["Br", "2i", "2/3", "1/3", 0.1396]], "relaxed_in": "r²SCAN+rVV10", "starting_structure": "a calculated one from the Open Quantum Materials Database"}, "values": {"sites": {"Ce": {"Vzz_1e21_V_per_m2": null}, "Nd": {"Vzz_1e21_V_per_m2": null}, "H1": {"Vzz_1e21_V_per_m2": -0.42, "asymmetry": 0.04, "isotope": "2H", "quadrupole_coupling_size_MHz": 0.029, "highest_NQR_line_MHz": 0.022}, "H2": {"Vzz_1e21_V_per_m2": -0.43, "asymmetry": 0.01, "isotope": "2H", "quadrupole_coupling_size_MHz": 0.03, "highest_NQR_line_MHz": 0.022}, "Br1": {"Vzz_1e21_V_per_m2": 2.33, "asymmetry": 0.04, "Vzz_axis": "along c", "isotope": "79Br", "quadrupole_coupling_size_MHz": 17.4, "highest_NQR_line_MHz": 8.7}, "Br2": {"Vzz_1e21_V_per_m2": 2.69, "asymmetry": 0.16, "Vzz_axis": "along c", "isotope": "79Br", "quadrupole_coupling_size_MHz": 20.1, "highest_NQR_line_MHz": 10.1}}}, "ground_state": {"method": "r²SCAN+rVV10", "program": "our DFT code", "energy_above_hull_meV_per_atom": 0, "magnetic_order_without_the_4f_moments_of_Nd": "antiferromagnetic", "kind_of_order_is_decided_in_this_method": false}, "notes_on_the_results": {"notes": ["In 10²¹ V/m², Vzz comes out as +9.2 (asymmetry 0.09) at Ce. That isn't given as a value, since the f shell may be partly filled, and this calculation can't be relied on for which of its orbitals are filled.", "In 10²¹ V/m², Vzz comes out as +8.7 (asymmetry 0.02) at Nd. That isn't given as a value, since the 4f electrons are frozen as a round shell, which leaves out their own gradient.", "By Löwdin's projections, Br1's p orbital along the axis of Vzz holds 1.77 electrons, and the two across it 1.79 each on average; Br2's p orbital along the axis of Vzz holds 1.76 electrons, and the two across it 1.78 each on average. These counts move charge from anions to cations, so they compare only between sites with like neighbours, and to about 0.03 electron. In our tests an imbalance of under 0.2 electron followed the gradient poorly.", "The remaining notes are on the crystal's structure and ground state.", "The magnetic order is undecided, since the states that were compared may fill their orbitals differently.", "Beside the open 4f shell of trivalent Ce, the gap in r²SCAN+rVV10 usually opens at the 4f levels, and one of this size was typically a third of HSE06's in our tests."]}, "run_times": {"this_property": ["Our DFT code, r²SCAN+rVV10 single point with electric field gradients (32 atoms, 48 k-points, spin-polarised): 3.1 min on 16 vCPUs (Intel Xeon).", "Our DFT code, r²SCAN+rVV10 single point (32 atoms, 48 k-points, spin-polarised): 3.2 min on 16 vCPUs (Intel Xeon).", "Together these used 1.7 vCPU-hours."]}}